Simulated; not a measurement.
{"formula": "RhCu7", "space_group": "Fm-3m", "property": "optical response and colour of a metal", "method": {"name": "r²SCAN", "program": "dft", "known_error": "In our tests on 21 metals, its reflectance near 633 nm missed the measured one by 4 percentage points in the median, but by 19 to 28 in copper, TiN and AuAl₂, and in an earlier test by 38 in VN."}, "notes": ["The spectrum is that of independent particles, without local fields or spin–orbit coupling. The free electrons' damping isn't calculated, but taken as 0.1 eV. The transitions between bands are smeared by 0.1 eV, and their lifetimes, which would smooth peaks and dips, are left out.", "A reflectance is a flat surface's at normal incidence, and the colour is that of its mirror reflection in daylight. They and ε are means over polarisations. The film is free-standing and has that mean ε, and the sunlight is AM1.5G. The sphere is far smaller than the wavelength, and a value for a range is a mean over photon energy.", "r²SCAN puts the filled d bands of Cu too high, so any transitions from them begin too low, in a true metal by some tenths of an eV.", "The lowest plasmon is taken as the first energy at which ε₁ rises through zero with an ε₂ under 2, or under 5 if that zero is sharp."], "structure": {"cell": {"a": 7.232}, "sites": [["Rh", "4a", 0, 0, 0], ["Cu", "4b", 0.5, 0.5, 0.5], ["Cu", "24d", 0, 0.25, 0.25]], "relaxed_in": "r²SCAN", "starting_structure": "a calculated one from the Alexandria database"}, "values": {"unscreened_plasma_energy_of_free_electrons_eV": 5.4, "lowest_plasmon_eV": null, "interband_onset_eV": null, "reflectance_percent": {"450 nm": 64, "550 nm": 70, "633 nm": 71, "650 nm": 70}, "permittivity_at_633_nm": {"ε1": -15, "ε2": 23}, "interband_ε2": {"0.5 eV": 55, "0.75 eV": 41, "1 eV": 50, "1.25 eV": 43, "1.5 eV": 35, "2 eV": 22, "3 eV": 8.5, "5 eV": 5.7}, "plasmonic_quality_−ε1/ε2_at_633_nm": 0.67, "colour_CIELAB": {"L*": 87, "a*": -2, "b*": 5, "C*": 5}, "sunlight_absorbed_by_an_opaque_piece_percent": 30, "daylight_through_a_10_nm_film_percent": 22, "absorption_of_a_small_sphere_in_water_um2_per_um3": {"400 to 700 nm": 18, "700 to 1350 nm": 3.4}, "mean_interband_ε2_from_800_to_2500_nm": 43}, "ground_state": {"method": "r²SCAN", "program": "dft", "energy_above_hull_meV_per_atom": 2, "magnetic_order": "none"}, "notes_on_the_results": {"notes": ["The mean ε₁ first rises through zero at 5.51 eV, but with an ε₂ of 5.2 that is too damped to count as a plasmon. The mean ε has no plasmon up to 23 eV.", "Up to 8 eV, the mean ε₂ of the transitions between bands has a local peak of 6.7 at 5.9 eV. It is already over 1 at 0.3 eV, the lowest energy that is looked at, so no onset is given.", "The absorption of a small sphere of it in water has no strong, clear peak between 0.5 and 5 eV, but rises to 76 μm² per μm³ by 5 eV. The sphere's plasmon needs ε₁ near −3.5 and a small ε₂."]}, "run_times": {"this_property": ["r²SCAN single point with independent-particle optics (8 atoms, 9×9×9 k-mesh, 37 empty bands): 2.9 min on 4 vCPUs (AMD EPYC)."]}}